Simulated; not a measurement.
{"conductor": "W (bcc)", "boundary": "Σ5 (210)[001] symmetric tilt boundary", "disorientation_deg": 36.9, "guest": "Si", "series": ["The resistance that guests add to the Σ5 (210)[001] symmetric tilt boundary of W (bcc)", "The resistance that Si adds to conductors' grain boundaries"], "method": "Landauer transmission at zero bias between two semi-infinite perfect crystals, from plane-wave PAW DFT in our DFT code, in r²SCAN, PBEsol, LAK (the meta-GGA of Lebeda, Aschebrock and Kümmel) and PBEsol+SOC (with spin–orbit coupling), all on one structure. The junction's potential comes from a slab of 277 atoms, with about 15 Å or more of each crystal, k-points that span 38 Å or more, a Gaussian smearing of 0.1 eV and no search for lower electronic states. Each crystal's potential comes from a bulk run of its own. The plane waves fade out smoothly around 330 eV in r²SCAN, 330 eV in PBEsol, 570 eV in LAK and 330 eV in PBEsol+SOC. The conductance per area, G, is averaged over the electrons' energies at 300 K, with the atoms at rest, and is summed over 433 inequivalent k-points in r²SCAN, which the program refined. With G₁ and G₂ the perfect crystals' ballistic conductances, the specific resistance is 1/G − (1/G₁ + 1/G₂)/2, a formula that takes the arriving electrons' directions to be randomised. 1 fΩ m² is 10⁻¹⁵ Ω m². Those sizes and methods are of the cell with 1.11 guests per nm². The clean boundary has the same cutoffs, in its own repeat.", "structure_found_by": "The clean boundary is flat, ordered and at 0 K. 7,752 trials on interatomic potentials, ranked by the learned potential PET-MAD, proposed its forms. r²SCAN relaxed the best in a periodic bicrystal, whose boundaries are about 13 Å apart, and this is the lowest that ended soundly, or the simplest that ties with it. It was then set between two perfect crystals at r²SCAN's lattice, which were held at the offset of that bicrystal's grains, and r²SCAN relaxed the 20 Å between them again, in a slab with about 7 Å or more of each. At 1.11 guests per nm², a learned potential proposed the guest's sites, r²SCAN relaxed 8 of them, and the lowest sound one was taken. Every cell was relaxed as a bicrystal with guests at one of its two boundaries, whose grains could part and slide, and then between perfect crystals as the clean one was. The guests are an ordered array, and not a random one. The dilute guest had no moment over 0.1 μB, so no cell has spin.", "tests": "On 15 ordered grain boundaries in 11 conductors, 25 Å of each crystal in the slab changed the resistance by at most 0.5%. Relaxing a region about 10 Å thicker around each of those boundaries changed its resistance by at most 2%. As a second code, SIESTA with TBtrans repeated 200 of our smaller ordered boundaries in PBEsol, on the same structures and by the same formula. Of those, 95 had a guest, and 183 were drawn at random. It gave no result on 2 more. Our DFT code's whole resistance differed from SIESTA's by a median 1.3%, and by at most 20%. In seven null tests, in which the guest was the host's own atom in a shaken supercell, the resistance came within 1.5% of the clean boundary's, and our margin for a real change is twice that. Without the refined run, what the guests add in the main method moved by a median 0.2% of the clean boundary's resistance, and by at most 3%, in 51 cells of 19 cases. A null test at copper's coherent twin was then 3.6% off, so without that run the margin is 7% at a boundary that reflects under a tenth.", "lab_check": "We found no usable measurement of what a known amount of an impurity adds to a boundary's resistance. On elemental metals' clean boundaries this method missed its lab check, as in earlier studies, since real polycrystals resisted up to several times as much.", "the_dilute_site": {"about": "In r²SCAN, PBEsol and RPBE, on r²SCAN's structures, scaled to each method's lattice, at a fixed length and at 0 K. A negative energy favours the boundary over the guest's lowest site in the bulk. In 20 tests, twice the area moved such an energy by about 0.04 eV on average (3 to 6% of the mean size), and by 0.2 eV at most. The lab check above isn't of these energies.", "sort": "in place of W", "distance_from_the_boundary's_plane_A": 0.66, "segregation_energy_eV": {"r²SCAN": -2.3, "PBEsol": -2.06, "RPBE": -2.14}}, "by_coverage": [{"guests_per_nm2": 1.11, "guests'_spacing_along_their_rows_and_between_those_A": [7.1, 12.7], "doubts": ["Some of these results are doubtful; see the notes after them."], "results": {"r²SCAN": {"specific_resistance_fOhm_m2": 1.47, "conductance_per_fOhm_m2": 0.3778, "perfect_crystal's_ballistic_conductance_per_fOhm_m2": 0.852, "percent_of_channels_reflected": 55.7, "program's_estimate_of_the_k_sum's_error_in_the_conductance_percent": 0.8}, "PBEsol": {"specific_resistance_fOhm_m2": 1.35, "conductance_per_fOhm_m2": 0.4129, "perfect_crystal's_ballistic_conductance_per_fOhm_m2": 0.935, "percent_of_channels_reflected": 55.8, "program's_estimate_of_the_k_sum's_error_in_the_conductance_percent": 0.8}, "LAK": {"specific_resistance_fOhm_m2": 1.73, "conductance_per_fOhm_m2": 0.3257, "perfect_crystal's_ballistic_conductance_per_fOhm_m2": 0.747, "percent_of_channels_reflected": 56.4, "program's_estimate_of_the_k_sum's_error_in_the_conductance_percent": 0.8}, "PBEsol+SOC": {"specific_resistance_fOhm_m2": 1.61, "conductance_per_fOhm_m2": 0.3481, "perfect_crystal's_ballistic_conductance_per_fOhm_m2": 0.791, "percent_of_channels_reflected": 56.0, "program's_estimate_of_the_k_sum's_error_in_the_conductance_percent": 0.9}}, "clean_boundary's_specific_resistance_fOhm_m2": {"r²SCAN": 1.41, "PBEsol": 1.33, "LAK": 1.59, "PBEsol+SOC": 1.59}, "added_resistance_fOhm_m2": {"r²SCAN": 0.06, "PBEsol": 0.02, "LAK": 0.14, "PBEsol+SOC": 0.02}, "added_as_percent_of_the_clean": {"r²SCAN": 4, "PBEsol": 2, "LAK": 9, "PBEsol+SOC": 1}, "agreement": "The change is within our margin of 3% in some of the methods.", "in_r²SCAN": {"guest's_neighbours_within_1.25_times_its_shortest_bonds_A": {"W": [2.48, 2.5, 2.5, 2.51, 2.51, 2.61, 2.62, 2.62, 2.84, 2.99]}, "widening_over_the_clean_boundary_A": -0.03, "grains'_slide_from_the_start_A": 0.16, "largest_change_in_a_distance_under_3.5_A_from_the_start_A": 0.05, "guest's_Bader_charge_e": -0.64}, "notes_on_the_results": {"doubts": ["The methods differ by more than twofold on what the guest adds, so its size is unsettled.", "In r²SCAN and PBEsol and LAK and PBEsol+SOC this cell or the clean one lacks the second, refined self-consistent run, so their difference is less sure.", "In the transmission's longer slab r²SCAN leaves a force of 0.14 eV/Å on a relaxed atom."]}}], "the_boundary": {"about": "In r²SCAN, for the clean boundary in the periodic bicrystal. A bond joins atoms within 3.83 Å. An atom is disturbed if its neighbours lie, as a root mean square, over a tenth of the shortest bond from their places in either grain.", "lattice_constants_A": [3.169, 3.169, 3.169], "energy_J_m2": 2.856, "excess_volume_A3_per_A2": 0.3, "repeat's_area_A2": 89.8, "the_boundary's_plane_is": "no mirror or glide plane", "disturbed_atoms_per_nm2": 36.7, "net_bonds_missing_per_nm2": 4.5, "shortest_distances_A": {"bicrystal": {"W–W": 2.52}, "bulk": {"W–W": 2.74}}}, "structure_at_1.11_guests_per_nm2": {"guest's_place_among_the_atoms_between_counted_from_0": 56, "repeat_in_the_plane_A": [[12.676, 0.0, 0.0], [0.0, 7.0861, 0.0]], "lower_crystal": {"fills_the_heights_below_A": 3.429, "vectors_A": [[3.169, 0.0, 0.0], [0.0, 7.0861, 0.0], [-1.5845, 2.1258, 0.7086]], "atoms_A": [["W", 2.404, 7.089, 6.618]]}, "atoms_between_A": [["W", 8.741, 5.673, 3.785], ["W", 11.905, 5.672, 3.778], ["W", 2.403, 5.673, 3.772], ["W", 5.578, 5.672, 3.778], ["W", 7.162, 0.713, 4.5], ["W", 10.321, 0.713, 4.5], ["W", 0.814, 0.711, 4.489], ["W", 3.991, 0.711, 4.489], ["W", 5.578, 2.832, 5.198], ["W", 8.741, 2.836, 5.214], ["W", 11.904, 2.832, 5.199], ["W", 2.403, 2.83, 5.186], ["W", 3.993, 4.961, 5.898], ["W", 7.162, 4.964, 5.917], ["W", 10.319, 4.964, 5.917], ["W", 0.812, 4.961, 5.899], ["W", 5.586, 0.003, 6.617], ["W", 2.402, 0.003, 6.598], ["W", 11.895, 0.003, 6.618], ["W", 8.741, 0.002, 6.646], ["W", 3.991, 2.118, 7.324], ["W", 0.813, 2.118, 7.325], ["W", 7.16, 2.125, 7.353], ["W", 10.321, 2.125, 7.354], ["W", 2.402, 4.239, 7.975], ["W", 5.576, 4.251, 8.008], ["W", 11.904, 4.251, 8.011], ["W", 8.74, 4.26, 8.066], ["W", 3.988, 6.385, 8.711], ["W", 0.814, 6.385, 8.713], ["W", 7.175, 6.39, 8.778], ["W", 10.305, 6.389, 8.781], ["W", 2.401, 1.403, 9.444], ["W", 5.572, 1.403, 9.464], ["W", 11.908, 1.402, 9.466], ["W", 8.74, 1.403, 9.514], ["W", 3.969, 3.542, 10.105], ["W", 0.834, 3.541, 10.107], ["W", 7.14, 3.573, 10.149], ["W", 10.338, 3.572, 10.151], ["W", 2.4, 5.685, 10.715], ["W", 5.537, 5.684, 10.771], ["W", 11.945, 5.682, 10.782], ["W", 8.741, 5.695, 11.086], ["W", 3.987, 0.665, 11.676], ["W", 0.813, 0.661, 11.682], ["W", 7.137, 0.681, 11.72], ["W", 10.34, 0.679, 11.724], ["W", 8.736, 2.92, 12.148], ["W", 5.53, 2.857, 12.174], ["W", 2.4, 2.829, 12.173], ["W", 11.944, 2.855, 12.175], ["W", 3.786, 5.248, 12.966], ["W", 1.042, 5.246, 12.985], ["W", 6.415, 5.25, 13.156], ["W", 11.079, 5.244, 13.172], ["Si", 8.739, 4.684, 13.896], ["W", 8.734, 0.217, 13.981], ["W", 3.994, 2.784, 14.269], ["W", 0.793, 2.78, 14.271], ["W", 7.173, 2.622, 14.282], ["W", 10.291, 2.621, 14.283], ["W", 2.394, 0.425, 14.655], ["W", 5.578, 0.461, 14.705], ["W", 11.88, 0.469, 14.711], ["W", 4.028, 5.435, 15.543], ["W", 0.735, 5.439, 15.555], ["W", 7.163, 5.442, 15.691], ["W", 10.295, 5.444, 15.696], ["W", 5.576, 3.297, 16.335], ["W", 2.388, 3.317, 16.33], ["W", 11.878, 3.296, 16.337], ["W", 8.728, 3.273, 16.358], ["W", 3.966, 1.151, 16.919], ["W", 0.811, 1.152, 16.925], ["W", 7.146, 1.131, 16.959], ["W", 10.308, 1.132, 16.961], ["W", 2.388, 6.138, 17.669], ["W", 5.546, 6.142, 17.704], ["W", 11.907, 6.143, 17.708], ["W", 8.726, 6.137, 17.736], ["W", 3.975, 3.998, 18.411], ["W", 0.802, 3.998, 18.413], ["W", 7.136, 3.988, 18.451], ["W", 10.316, 3.988, 18.453], ["W", 5.554, 1.865, 19.098], ["W", 2.389, 1.871, 19.096], ["W", 8.726, 1.855, 19.107], ["W", 11.898, 1.865, 19.099], ["W", 3.966, 6.836, 19.8], ["W", 7.134, 6.833, 19.828], ["W", 0.811, 6.837, 19.802], ["W", 10.316, 6.833, 19.83], ["W", 11.901, 4.707, 20.538], ["W", 8.725, 4.706, 20.54], ["W", 5.55, 4.707, 20.537], ["W", 2.388, 4.712, 20.528], ["W", 0.806, 2.577, 21.23], ["W", 10.311, 2.575, 21.242], ["W", 7.139, 2.574, 21.241], ["W", 3.969, 2.577, 21.229], ["W", 2.387, 0.458, 21.942], ["W", 11.9, 0.459, 21.946], ["W", 8.725, 0.454, 21.95], ["W", 5.551, 0.459, 21.945], ["W", 3.97, 5.417, 22.654], ["W", 0.805, 5.417, 22.655], ["W", 10.311, 5.417, 22.662], ["W", 7.138, 5.417, 22.662]], "upper_crystal": {"fills_the_heights_above_A": 23.009, "vectors_A": [[-3.169, 0.0, 0.0], [0.0, -7.0861, 0.0], [1.5845, -2.1258, 0.7086]], "atoms_A": [["W", 10.309, -0.253, 19.82]]}}, "run_times": ["r²SCAN relaxation between two leads, in our DFT code (189 atoms): 26 s on one H200.", "r²SCAN relaxation of a bicrystal and its third vector, in our DFT code, 2 runs (146 atoms): 124 to 314 s each on 32 vCPUs (Intel Xeon).", "r²SCAN relaxation between two leads, in our DFT code (189 atoms): 345 s on 32 vCPUs (AMD EPYC).", "r²SCAN transmission in our DFT code, 2 runs (277 atoms): 18,268 to 18,783 s each on 32 vCPUs (Intel Xeon).", "PBEsol transmission in our DFT code, 2 runs (277 atoms): 10,250 to 11,270 s each on 32 vCPUs (AMD EPYC, Intel Xeon).", "LAK transmission in our DFT code, in which at least one calculation stopped for want of memory (277 atoms): 1,264 s on 32 vCPUs (Intel Xeon).", "LAK transmission in our DFT code, 2 runs (277 atoms): 716 to 870 s each on one H100.", "PBEsol+SOC transmission in our DFT code, 2 runs (277 atoms): 3,503 to 4,592 s each on one H100."]}